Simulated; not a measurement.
{"title": "Next cycle's ligand exchange, on β-Si₃N₄(0001) with 6.0 NH₂ and 6.0 NH per nm²: first BCl₃ binds at N–H and loses Cl as HCl; then NH₃ replaces the grafted group's Cl with NH₂, releasing HCl (twice); and in this step TiCl₄ binds at the grafted group's N–H and loses Cl as HCl", "sort": "next cycle's ligand exchange", "process": "Steps of this sort occur in a precursor's half-cycle of atomic layer deposition. These molecules and this surface are one of many combinations that were calculated for comparison, and need not be a working process.", "equation": "B–N–H* + TiCl₄ → B–N–TiCl₃* + HCl", "notation": "A star marks what is bound to the surface. The atoms before a grafted atom count the surface's hydrogens that its ligands have taken, and it may be bonded to more.", "surface": "β-Si₃N₄(0001) with 6.0 NH₂ and 6.0 NH per nm², carrying the product of N–H* + BCl₃ → N–BCl₂* + HCl, and then of N–BCl₂* + NH₃ → N–BCl(NH₂)* + HCl, and then of N–BCl(NH₂)* + NH₃ → N–B(NH₂)₂* + HCl. Its B atom is bonded to one NH of the face's own", "molecules": ["BCl₃, boron trichloride", "NH₃, ammonia", "TiCl₄, titanium tetrachloride", "HCl, hydrogen chloride"], "series": [{"series": "on β-Si₃N₄(0001) with 6.0 NH₂ and 6.0 NH per nm²: first BCl₃ binds at N–H and loses Cl as HCl; then NH₃ replaces the grafted group's Cl with NH₂, releasing HCl (twice); and in this step TiL₄ binds at the grafted group's N–H and loses L as HL", "what_changes": "the ligand L", "here": "Cl"}, {"series": "on β-Si₃N₄(0001) with 6.0 NH₂ and 6.0 NH per nm², at a grafted M–NH₂: TiCl₄ binds at N–H and loses Cl as HCl", "what_changes": "the hydroxide or amide that is grafted beneath", "here": "B(NH₂)₂"}], "method": {"slab": "The slab was cut from the bulk crystal, with five atomic planes. Its lowest layers are held at the bulk's places, and their cut bonds are capped with H. Its top was annealed with the learned potential PET-MAD-S 1.6, and r²SCAN+rVV10 then chose among several forms. The cell has r²SCAN+rVV10's own lattice constants. The crystal's own narrow channels run straight through the slab, to its held back. For this record DFT relaxed all but the 60 held atoms of the slab's 165 (BSi₄₅N₇₁H₄₈), in a periodic cell of 13.16 by 13.16 Å at 120° (1.50 nm²) that is 27.5 Å high. Any DFT that went into making the slab beforehand, as for its lattice constants, was done in our DFT code, another plane-wave PAW code.", "dft": "Plane-wave PAW DFT in VASP 6.6.1, with a cutoff of 500 eV, the Γ point alone, Gaussian smearing of 0.01 eV and a dipole correction. Each gas is one molecule in a box, at the same cutoff. The PAW datasets are VASP's B_GW, Cl_h, H_GW, N_GW_new, Si and Ti_sv_GW, whose projectors are applied in real space on slabs. Structures were converged on r²SCAN+rVV10's own forces, to 0.03 eV/Å unless a doubt says otherwise, by our optimiser, in which a learned potential only chooses the next point, or for some of this step's minima by a preconditioned L-BFGS on DFT's forces alone. Each energy is then a single point from a fresh start, with its total moment held at a whole number. Where a closed shell on a slab had orbitals that polarise easily, or a narrow gap, a start with opposed moments was tried too, and a triplet if that won, if the gap was narrow or, in r²SCAN+rVV10, if one atom had filled and empty levels close together. A molecule with a small gap was tried at other total moments. Other methods began from r²SCAN+rVV10's moments, and on a slab kept an open shell's total. The lowest state is given, and that search can miss a lower one. The values in HSE06-D3(BJ), rev-vdW-DF2 and RPBE are such single points on r²SCAN+rVV10's structures, and not those methods' own minima or saddles. RPBE has no dispersion term, so can put a state that dispersion binds, as it does a large adsorbed molecule, far too high. Short launches in RPBE start each run, seed its spins, and print the charges of r²SCAN+rVV10's orbitals, which they then hold still. Their energies and forces, of which VASP can warn, aren't used.", "search": "Paths were searched with the potential PET-MAD (PET-MAD-S 1.6, learned from r²SCAN without spin), with D3(BJ) added. From 16 choices of reacting atoms it relaxed 224 poses with the bonds half made, tried to climb from 32 of them to saddles, and drove the bonds from 20 other starts, and found 45 paths, repeats included. The choices were of these sorts: at an NH₂ bonded to one B, with that group's own hydrogen; at an NH₂ bonded to one B, with the proton brought to an NH₂ bonded to one B; at an NH₂ bonded to one B, with the proton brought to an NH bonded to one B and one Si; at an NH₂ bonded to one B, with the proton brought to an NH₂ bonded to one Si; at an NH₂ bonded to one B, with the proton brought to an NH bonded to two Si. A second learned potential made 166 further searches for saddles and relaxed 200 poses of the adsorbed gas. 5 of the lowest paths were then tried in DFT. The record gives one that runs downhill from the gas if there is one, and otherwise the lowest, preferring those without side reactions. Each saddle has a negative curvature in DFT, and was followed down on both sides. A lower path, or another reaction altogether, may exist. Any barrier between the gas and the path's start wasn't searched for in DFT.", "zero_point_terms": "They are harmonic, from the vibrations of 13 atoms at and around the reacting bonds, with all the others held. Each is for r²SCAN+rVV10's own states, and needn't suit a method whose value is between others. DFT's are from central differences of 0.03 Å, which soften the turning of an X–H, so that a free H₂'s or HF's reads up to about 200i cm⁻¹. "}, "known_errors": ["This sort of step missed our check against measurements. Against 4 measured apparent activation energies, of silanes with silica's OH and of water with Al–CH₃, with zero-point terms added, r²SCAN+rVV10 was off by 0.27 eV on average (31% of their mean size), and too low in 2. On the same structures the error was 0.26 eV (30%) in HSE06-D3(BJ), 0.28 eV (33%) in rev-vdW-DF2, 0.48 eV (56%) in RPBE. Of 5 differences over 0.3 eV between those cases, r²SCAN+rVV10 had the right sign in 3, and was off by 0.45 eV (55%) on average. One reference was measured in supercritical CO₂, and one is our slope through two measured rates. No barrier of a metal precursor, or on a nitride, was checked. As a rough test of energies, one molecule's ligand exchanges in r²SCAN+rVV10 released this share of a whole cycle's measured heat, which includes the film's condensation: 72% for Al₂O₃. These checks, and any counts of repeated searches, are from calculations in our DFT code, another code. On our DFT code's structures for 81 cases, VASP's barriers and energies differed from that code's by a mean 0.016 eV in r²SCAN+rVV10 (1.4% of their mean size), by 0.009 eV or less in HSE06-D3(BJ) and RPBE (under 1%), and by 0.031 eV in rev-vdW-DF2 (3%). In the 38 quickest of 64 cases that were repeated whole, r²SCAN+rVV10's values differed by a median 0.013 eV (1%). But three of those searches ended with another path or site, and had values up to fourfold, or 1.5 eV, apart.", "In 97 random steps of this kind, searched with one potential, a second search with twice the tries found a path more than 0.1 eV lower, or one with no barrier, in 16, where barriers averaged 0.9 eV. Three slower ones hadn't ended, and neither search can find a mechanism that wasn't among its routes.", "In our DFT code, a finer k-mesh moved barriers and reaction energies by under 0.01 eV on average (under 1%), and by 0.17 eV at most.", "Energies are electronic ones, extrapolated to no smearing, with no zero-point, thermal or entropy terms and no spin–orbit coupling. They hold for this slab and coverage, and the slab's size wasn't varied for this case."], "doubts": ["Some of these results are doubtful; see the notes after them."], "reacting_bonds": {"site_and_mechanism": "at an NH₂ bonded to one B, with the proton brought to an NH₂ bonded to one Si", "bonds_to_form": ["Ti166–N160"], "bonds_to_break": ["N160–H161", "Ti166–Cl168"], "pairs_that_the_search_drew_together": ["H161–Cl168", "H161–N142"]}, "outcome": "Two saddles were found on the path. The path's largest rise is from the adsorbed complex to the products apart.", "values": [{"quantity": "barrier", "definition": "The energy of saddle 2 less that of the adsorbed complex. It's the path's largest rise from a minimum to a later saddle. The path itself starts 0.82 eV above the latter, and no barrier between those two was calculated. In HSE06-D3(BJ), another of the path's saddles or minima gives a larger value, which is the one given.", "eV": {"r²SCAN+rVV10": 1.28, "HSE06-D3(BJ)": 1.33, "RPBE": 0.7}, "zero_point_term_to_add_eV": {"r²SCAN+rVV10": -0.05}}, {"quantity": "saddle's energy from the gas", "definition": "The energy of saddle 2 less that of the reactants apart. It's negative where the saddle lies below the gas's level. In HSE06-D3(BJ), another of the path's saddles or minima gives a larger value, which is the one given.", "eV": {"r²SCAN+rVV10": -0.37, "HSE06-D3(BJ)": -0.45, "rev-vdW-DF2": -0.25, "RPBE": 0.65}, "agreement": "The slab's 3 methods with dispersion agree on the sign, and span 0.20 eV, or 54% of r²SCAN+rVV10's value. RPBE, without dispersion, has the opposite sign to r²SCAN+rVV10.", "zero_point_term_to_add_eV": {"r²SCAN+rVV10": 0.0}}, {"quantity": "reverse barrier", "definition": "The energy of saddle 2 less that of the path's end. It's the largest such rise on the way back from the path's end. In HSE06-D3(BJ), another of the path's saddles or minima gives a larger value, which is the one given.", "eV": {"r²SCAN+rVV10": 0.44, "HSE06-D3(BJ)": 0.51, "rev-vdW-DF2": 0.43, "RPBE": 0.29}, "agreement": "The slab's 3 methods with dispersion span 0.08 eV, or 18% of r²SCAN+rVV10's value.", "zero_point_term_to_add_eV": {"r²SCAN+rVV10": 0.0}}, {"quantity": "largest rise", "definition": "Each method's own largest rise from one state to a later one, between the reactants and the products, among the states that it calculated. In r²SCAN+rVV10 it's from the adsorbed complex to the products apart.", "eV": {"r²SCAN+rVV10": 1.99, "HSE06-D3(BJ)": 1.96, "rev-vdW-DF2": 1.76, "RPBE": 0.91}, "agreement": "The slab's 3 methods with dispersion span 0.23 eV, or 12% of r²SCAN+rVV10's value.", "zero_point_term_to_add_eV": {"r²SCAN+rVV10": -0.21}}, {"quantity": "adsorption energy", "definition": "The energy of the adsorbed complex less that of the reactants apart. It's negative where the gas binds, before it reacts. Only places near the reacting sites were searched.", "eV": {"r²SCAN+rVV10": -1.66, "HSE06-D3(BJ)": -1.78, "rev-vdW-DF2": -1.39, "RPBE": -0.05}, "agreement": "The slab's 3 methods with dispersion agree on the sign, and span 0.39 eV, or 23% of r²SCAN+rVV10's value. RPBE, without dispersion, has the same sign as r²SCAN+rVV10.", "zero_point_term_to_add_eV": {"r²SCAN+rVV10": 0.05}}, {"quantity": "reaction energy", "definition": "The energy of the products apart less that of the reactants apart. It's negative where the step releases energy. The surface after was relaxed from this path's end, and may not be in its lowest form.", "eV": {"r²SCAN+rVV10": 0.33, "HSE06-D3(BJ)": 0.18, "rev-vdW-DF2": 0.37, "RPBE": 0.86}, "agreement": "The slab's 3 methods with dispersion agree on the sign, and span 0.19 eV, or 58% of r²SCAN+rVV10's value. RPBE, without dispersion, has the same sign as r²SCAN+rVV10.", "zero_point_term_to_add_eV": {"r²SCAN+rVV10": -0.16}}, {"quantity": "reaction energy to the lowest product found", "definition": "The same equation's energy, to the lowest product found, which DFT relaxed from a like state that this or another case had reached on the same face. This case's series take this value. Its route or site, before it relaxed: with the Ti also on one of the face's NH₂. In it N151 is bonded to H154, H157, Si92 and Ti166; N160 is bonded to H162, B159 and Ti166; Ti166 is bonded to N160, Cl169, Cl170, Cl168 and N151.", "eV": {"r²SCAN+rVV10": -0.02, "HSE06-D3(BJ)": -0.21, "rev-vdW-DF2": 0.09, "RPBE": 0.84}, "agreement": "The slab's 3 methods with dispersion disagree on the sign, and span 0.30 eV."}, {"quantity": "reaction energy before anything leaves", "definition": "The energy of the path's end less that of the reactants apart. At the path's end the acid is a salt, with its proton on N142, 1.9 Å from the halide.", "eV": {"r²SCAN+rVV10": -0.81, "HSE06-D3(BJ)": -0.96, "rev-vdW-DF2": -0.68, "RPBE": 0.36}, "agreement": "The slab's 3 methods with dispersion agree on the sign, and span 0.28 eV, or 35% of r²SCAN+rVV10's value. RPBE, without dispersion, has the opposite sign to r²SCAN+rVV10.", "zero_point_term_to_add_eV": {"r²SCAN+rVV10": 0.0}}, {"quantity": "desorption energy of what leaves", "definition": "The energy of the products apart less that of the path's end. It includes the surface's relaxation afterwards, and no barrier to it was searched for. At the path's end the acid is a salt, with its proton on N142, 1.9 Å from the halide.", "eV": {"rev-vdW-DF2": 1.05, "RPBE": 0.5}, "zero_point_term_to_add_eV": {"r²SCAN+rVV10": -0.16}}], "rate_constants": {"about": "log₁₀ of rates in s⁻¹ over one saddle at one site, by harmonic transition-state theory. Each takes its method's energies, and r²SCAN+rVV10's quantum vibrations of the atoms that the zero-point terms cover, with those under 50 cm⁻¹ raised to that. The spread is that of the methods with dispersion. It isn't the whole error, since tunnelling, other paths, anharmonic motion and the other atoms' entropy are left out. None is given where a barrier is too low for the theory, or from a molecule that the method binds by under 3kT. They haven't been checked against measurements, and aren't rates of growth or etching.", "tables": [{"of": "From the gas over saddle 2. It's for a free site and an ideal gas at 1 Torr, and holds while adsorbed molecules mostly desorb again. None is given where they would mostly fill the site. In HSE06-D3(BJ) another saddle or minimum gives a larger rise, so there the step is probably slower. The products lie above this saddle, so the whole step can be far slower.", "rates": [{"celsius": 300, "log10_per_second": {"r²SCAN+rVV10": null, "HSE06-D3(BJ)": null, "rev-vdW-DF2": 2.2, "RPBE": -5.8}}, {"celsius": 400, "log10_per_second": {"r²SCAN+rVV10": 2.8, "HSE06-D3(BJ)": 3.6, "rev-vdW-DF2": 1.9, "RPBE": -4.9}, "spread_in_decades": 1.7}]}, {"of": "From the adsorbed complex over saddle 2. The molecule can desorb instead, so this doesn't rank gases by how readily they react. In HSE06-D3(BJ) another saddle or minimum gives a larger rise, so there the step is probably slower. The products lie above this saddle, so the whole step can be far slower.", "rates": [{"celsius": 100, "log10_per_second": {"r²SCAN+rVV10": -3.6, "HSE06-D3(BJ)": -3.8, "rev-vdW-DF2": -1.7, "RPBE": null}, "spread_in_decades": 2.1}, {"celsius": 200, "log10_per_second": {"r²SCAN+rVV10": -0.1, "HSE06-D3(BJ)": -0.2, "rev-vdW-DF2": 1.4, "RPBE": null}, "spread_in_decades": 1.6}, {"celsius": 300, "log10_per_second": {"r²SCAN+rVV10": 2.2, "HSE06-D3(BJ)": 2.1, "rev-vdW-DF2": 3.4, "RPBE": null}, "spread_in_decades": 1.3}, {"celsius": 400, "log10_per_second": {"r²SCAN+rVV10": 3.8, "HSE06-D3(BJ)": 3.7, "rev-vdW-DF2": 4.8, "RPBE": null}, "spread_in_decades": 1.1}]}, {"of": "Backwards from the path's end over saddle 2. The molecule can desorb instead, so this doesn't rank gases by how readily they react. In HSE06-D3(BJ) another saddle or minimum gives a larger rise, so there the step is probably slower.", "rates": [{"celsius": 100, "log10_per_second": {"r²SCAN+rVV10": 6.4, "HSE06-D3(BJ)": 5.9, "rev-vdW-DF2": 6.5, "RPBE": 8.4}, "spread_in_decades": 0.6}, {"celsius": 200, "log10_per_second": {"r²SCAN+rVV10": 7.6, "HSE06-D3(BJ)": 7.2, "rev-vdW-DF2": 7.7, "RPBE": 9.2}, "spread_in_decades": 0.5}, {"celsius": 300, "log10_per_second": {"r²SCAN+rVV10": 8.4, "HSE06-D3(BJ)": 8.1, "rev-vdW-DF2": 8.5, "RPBE": 9.8}, "spread_in_decades": 0.4}, {"celsius": 400, "log10_per_second": {"r²SCAN+rVV10": 9.0, "HSE06-D3(BJ)": 8.7, "rev-vdW-DF2": 9.1, "RPBE": 10.1}, "spread_in_decades": 0.4}]}]}, "notes": ["Where two minima follow each other on the path, the saddle between them wasn't located. They can differ in conformation or in bonding.", "HSE06-D3(BJ)'s exact exchange is on VASP's coarser grid (PRECFOCK = Fast). "], "states": {"about": "All of these are r²SCAN+rVV10's, unless a key names another method. An atom's number is its place in the cell, and a bonded neighbour is any atom within about 1.3 times the sum of the covalent radii, which at a saddle can be a mere contact. Energies count from the surface before the step, with any arriving gas far away. An imaginary wavenumber is from DFT's curvature along a direction that the optimiser's model gave, so its size is roughly a lower limit. Stiff vibrations are the harmonic ones above 1300 cm⁻¹, of the atoms around the reacting bonds alone. A slab's gap and edges are those of the whole thin slab at its k-points, surface states and underside included, so they aren't the material's own. Where a molecule has no bound empty level, its LUMO is a state of its box. The dipole is the whole cell's, and is positive where its positive end is on top. Bader's charges are from VASP's smooth valence density, in basins that critic2 found, and in tests lay up to 0.23 e from those of our DFT code (about 6% of Si's, and 10% of H's). ", "in_order": [{"state": "the surface before the step", "is": "a minimum", "lengths_Å": {"N160–H161": 1.0, "H161–N142": 3.73}, "stiff_vibrations_per_cm": [1544, 1580, 3468, 3555, 3559, 3680], "bonded_neighbours_Å": {"N142": "H148 1.01, H146 1.01, Si89 1.73", "N160": "H161 1.00, H162 1.01, B159 1.43", "H161": "N160 1.00"}, "bader_charges_e": {"N142": -1.69, "N160": -1.67, "H161": 0.45}, "gap_eV": {"r²SCAN+rVV10": 3.73, "HSE06-D3(BJ)": 4.17}, "band_edges_from_the_vacuum_eV": {"r²SCAN+rVV10": {"highest_filled": -4.3, "lowest_empty": -0.56}, "HSE06-D3(BJ)": {"highest_filled": -4.92, "lowest_empty": -0.75}}, "dipole_e_Å": 0.71}, {"state": "the arriving gas", "is": "a molecule of TiCl₄", "lengths_Å": {"Ti166–Cl168": 2.17}, "bonded_neighbours_Å": {"Ti166": "Cl170 2.17, Cl169 2.17, Cl167 2.17, Cl168 2.17", "Cl168": "Ti166 2.17"}, "bader_charges_e": {"Ti166": 2.01, "Cl168": -0.5}, "homo_lumo_gap_eV": {"r²SCAN+rVV10": 4.08, "HSE06-D3(BJ)": 5.12}}, {"state": "the adsorbed complex", "is": "a minimum off the path, the lowest that was found with the gas whole, which may lie at another site", "energy_eV": -1.66, "lengths_Å": {"Ti166–Cl168": 2.26, "Ti166–N160": 2.26, "Ti166–N151": 2.28}, "stiff_vibrations_per_cm": [1309, 1551, 1591, 3425, 3474, 3500, 3563], "bonded_neighbours_Å": {"N151": "H154 1.02, H157 1.02, Si92 1.78, Ti166 2.28", "N160": "H161 1.02, H162 1.02, B159 1.49, Ti166 2.26", "Ti166": "Cl169 2.24, Cl168 2.26, Cl170 2.30, Cl167 2.33, N160 2.26, N151 2.28", "Cl168": "Ti166 2.26"}, "bader_charges_e": {"N151": -1.66, "N160": -1.61, "Ti166": 2.12, "Cl168": -0.58, "sum over the atoms from the gas": -0.25}, "gap_eV": {"r²SCAN+rVV10": 1.37, "HSE06-D3(BJ)": 2.45}, "dipole_e_Å": -0.39, "other_bonds_since_the_reactants": "N151–Ti166 formed"}, {"state": "the path's start", "is": "a minimum", "energy_eV": -0.84, "lengths_Å": {"Ti166–N160": 2.16, "N160–H161": 1.03, "Ti166–Cl168": 2.29, "H161–Cl168": 2.77, "H161–N142": 2.05}}, {"state": "saddle 1", "is": "a saddle", "energy_eV": -0.4, "lengths_Å": {"Ti166–N160": 2.04, "N160–H161": 1.3, "Ti166–Cl168": 2.34, "H161–Cl168": 2.8, "H161–N142": 1.32}, "angles_deg": {"H161–N160–Ti166": 96, "Cl168–Ti166–N160": 83}, "imaginary_wavenumber_per_cm": 977, "stiff_vibrations_per_cm": [1507, 1591, 1618, 3420, 3434, 3515], "bonded_neighbours_Å": {"N142": "H148 1.02, H146 1.02, H161 1.32, Si89 1.77", "N160": "H162 1.02, H161 1.30, B159 1.49, Ti166 2.04", "H161": "N160 1.30, N142 1.32", "Ti166": "N160 2.04, Cl169 2.21, Cl167 2.24, Cl170 2.30, Cl168 2.34", "Cl168": "Ti166 2.34"}, "bader_charges_e": {"N142": -1.59, "N160": -1.64, "H161": 0.5, "Ti166": 2.07, "Cl168": -0.63}, "gap_eV": {"r²SCAN+rVV10": 1.66, "HSE06-D3(BJ)": 2.73}, "dipole_e_Å": -0.66}, {"state": "intermediate 1", "is": "a minimum", "energy_eV": -0.74, "lengths_Å": {"Ti166–N160": 1.9, "N160–H161": 2.82, "Ti166–Cl168": 2.36, "H161–Cl168": 2.78, "H161–N142": 1.03}}, {"state": "intermediate 2", "is": "a minimum", "energy_eV": -0.74, "lengths_Å": {"Ti166–N160": 1.89, "N160–H161": 3.69, "Ti166–Cl168": 2.37, "H161–Cl168": 2.61, "H161–N142": 1.02}}, {"state": "saddle 2", "is": "a saddle", "energy_eV": -0.37, "lengths_Å": {"Ti166–N160": 1.86, "N160–H161": 3.49, "Ti166–Cl168": 3.45, "H161–Cl168": 1.92, "H161–N142": 1.07}, "angles_deg": {"H161–N160–Ti166": 81, "Cl168–Ti166–N160": 83}, "stiff_vibrations_per_cm": [1411, 1544, 1614, 2588, 2990, 3411, 3430], "bonded_neighbours_Å": {"N142": "H146 1.02, H148 1.04, H161 1.07, Si89 1.80", "N160": "H162 1.02, B159 1.47, Ti166 1.86", "H161": "N142 1.07", "Ti166": "N160 1.86, Cl169 2.19, Cl170 2.20, Cl167 2.25", "Cl168": "none"}, "bader_charges_e": {"N142": -1.6, "N160": -1.61, "H161": 0.54, "Ti166": 2.04, "Cl168": -0.77}, "gap_eV": {"r²SCAN+rVV10": 1.78, "HSE06-D3(BJ)": 2.87}, "dipole_e_Å": -0.75}, {"state": "the path's end", "is": "a minimum", "energy_eV": -0.81, "lengths_Å": {"Ti166–N160": 1.84, "N160–H161": 5.13, "Ti166–Cl168": 6.5, "H161–Cl168": 1.93, "H161–N142": 1.07}, "stiff_vibrations_per_cm": [1393, 1557, 1588, 2567, 3103, 3367, 3399], "bonded_neighbours_Å": {"N142": "H146 1.02, H148 1.04, H161 1.07, Si89 1.82", "N160": "H162 1.03, B159 1.48, Ti166 1.84", "H161": "N142 1.07", "Ti166": "N160 1.84, Cl169 2.19, Cl170 2.20, Cl167 2.22", "Cl168": "none"}, "bader_charges_e": {"N142": -1.58, "N160": -1.59, "H161": 0.53, "Ti166": 2.02, "Cl168": -0.78}, "gap_eV": {"r²SCAN+rVV10": 1.5, "HSE06-D3(BJ)": 2.59}, "dipole_e_Å": -0.58}, {"state": "the surface after the step", "is": "a minimum", "lengths_Å": {"Ti166–N160": 1.84}, "stiff_vibrations_per_cm": [1533, 3340, 3480, 3575], "bonded_neighbours_Å": {"N142": "H148 1.01, H146 1.01, Si89 1.72", "N160": "H162 1.03, B159 1.48, Ti166 1.84", "Ti166": "N160 1.84, Cl169 2.20, Cl170 2.21, Cl167 2.21"}, "bader_charges_e": {"N142": -1.67, "N160": -1.59, "Ti166": 2.02}, "gap_eV": {"r²SCAN+rVV10": 1.07, "HSE06-D3(BJ)": 2.14}, "band_edges_from_the_vacuum_eV": {"r²SCAN+rVV10": {"highest_filled": -5.09, "lowest_empty": -4.01}, "HSE06-D3(BJ)": {"highest_filled": -5.67, "lowest_empty": -3.53}}, "dipole_e_Å": 0.06}, {"state": "the leaving gas", "is": "a molecule of HCl", "lengths_Å": {"H161–Cl168": 1.28}, "stiff_vibrations_per_cm": [2971], "bonded_neighbours_Å": {"H161": "Cl168 1.28", "Cl168": "H161 1.28"}, "bader_charges_e": {"H161": 0.28, "Cl168": -0.28}, "homo_lumo_gap_eV": {"r²SCAN+rVV10": 7.8, "HSE06-D3(BJ)": 8.31}}]}, "structures": {"about": "Positions in Å of the reacting groups and the atoms that hold them, with the vacuum along +z. The slab is periodic in its plane, so two bonded atoms may be printed a cell apart. The minima and saddles are r²SCAN+rVV10's.", "the path's start": "Si89 10.47 0.23 13.01; N142 10.96 0.91 14.52; H146 11.89 1.29 14.61; H148 10.30 1.35 15.14; B159 9.24 -2.66 15.60; N160 10.38 -1.74 15.95; H161 10.44 -0.86 15.40; H162 11.26 -2.24 15.84; Ti166 10.40 -1.06 18.00; Cl167 11.87 0.56 18.10; Cl168 8.60 0.12 17.22; Cl169 9.44 -1.46 19.95; Cl170 11.83 -2.85 18.21", "saddle 1": "Si89 10.44 0.22 12.94; N142 10.98 0.86 14.50; H146 11.99 1.04 14.54; H148 10.51 1.67 14.89; B159 8.86 -1.65 15.72; N160 10.23 -1.13 16.03; H161 10.60 -0.13 15.29; H162 10.88 -1.87 15.76; Ti166 10.92 -0.38 17.79; Cl167 12.65 1.03 17.58; Cl168 9.39 1.34 17.34; Cl169 9.96 -0.83 19.74; Cl170 12.29 -2.22 17.84", "saddle 2": "Si89 10.42 0.19 12.94; N142 11.13 0.97 14.40; H146 11.51 0.26 15.03; H148 11.93 1.56 14.10; B159 8.76 -1.70 15.74; N160 10.07 -1.70 16.40; H161 10.46 1.49 15.06; H162 10.72 -2.38 16.00; Ti166 10.85 -0.87 17.88; Cl167 12.63 0.33 17.20; Cl168 9.34 1.93 16.55; Cl169 9.40 -0.20 19.36; Cl170 11.89 -2.57 18.82", "the path's end": "Si89 10.43 0.19 12.95; N142 11.12 0.95 14.45; H146 11.25 0.21 15.13; H148 12.02 1.40 14.20; B159 9.39 -2.25 15.58; N160 10.21 -3.36 16.09; H161 10.49 1.64 14.98; H162 10.23 -4.21 15.51; Ti166 11.39 -3.54 17.50; Cl167 12.51 -1.63 17.69; Cl168 9.25 2.46 16.21; Cl169 10.22 -3.88 19.33; Cl170 12.74 -5.22 17.08"}, "notes_on_the_results": {"doubts": ["The path's start lies 0.82 eV above the adsorbed complex. No path up to it was converged, so a higher saddle may lie there. Or a much easier way may start from that complex."]}, "run_times": ["search for the lowest product with the learned potential PET-MAD and D3(BJ), 4 runs (163 to 170 atoms): 476 to 928 s each on 16 vCPUs (AMD EPYC, Intel Xeon).", "first guesses at the step's saddles with the learned potential PET-MAD and D3(BJ), 4 runs (163 to 170 atoms): 565 to 947 s each on 16 vCPUs (AMD EPYC).", "relaxations with a learned potential, and not DFT, 5 runs (161 to 170 atoms): 22 to 49 s each on one shared H100.", "checks of the proposed structures with the learned potential PET-MAD and D3(BJ), 5 runs (163 to 170 atoms): 47 to 468 s each on 8 vCPUs (AMD EPYC, Intel Xeon).", "r²SCAN+rVV10 relaxation in VASP, with the learned potential PET-MAD choosing the steps, 23 runs (159 to 170 atoms): 307 to 1,428 s each on 32 vCPUs (AMD EPYC, Intel Xeon).", "r²SCAN+rVV10 single point in VASP, after a rough start in RPBE, 30 runs (159 to 170 atoms): 250 to 1,149 s each on 32 vCPUs (AMD EPYC, Intel Xeon).", "r²SCAN+rVV10 relaxation of a molecule in VASP, with the learned potential PET-MAD choosing the steps, 4 runs (2 to 5 atoms): 47 to 191 s each on 8 vCPUs (AMD EPYC).", "r²SCAN+rVV10 single point of a molecule in VASP, after a rough start in RPBE, 4 runs (2 to 5 atoms): 83 to 210 s each on 8 vCPUs (AMD EPYC, Intel Xeon).", "search for the step's paths with the learned potential PET-MAD and D3(BJ) (170 atoms): 6,187 s on 16 vCPUs (AMD EPYC).", "searches for saddles and their ends with a learned potential, and not DFT, 3 runs (170 atoms): 18 to 183 s each on one shared H100.", "turning groups about their bonds, with no energies: 3 s on 4 vCPUs (Intel Xeon).", "r²SCAN+rVV10 search for saddles and their ends in VASP, with the learned potential PET-MAD choosing the steps (170 atoms): 48,977 s on 32 vCPUs (Intel Xeon).", "r²SCAN+rVV10 relaxation in VASP, by a preconditioned L-BFGS (168 atoms): 2,398 s on 32 vCPUs (AMD EPYC).", "rev-vdW-DF2 single point in VASP, after a rough start in RPBE, 7 runs (165 to 170 atoms): 267 to 1,194 s each on 16 vCPUs (AMD EPYC, Intel Xeon).", "RPBE single point in VASP, after a rough start in RPBE, 7 runs (165 to 170 atoms): 233 to 713 s each on 16 vCPUs (AMD EPYC, Intel Xeon).", "HSE06-D3(BJ) single point in VASP, after a rough start in RPBE, 7 runs (165 to 170 atoms): 462 to 4,044 s each on 32 vCPUs (AMD EPYC, Intel Xeon).", "rev-vdW-DF2 single point of a molecule in VASP, after a rough start in RPBE, 2 runs (2 to 5 atoms): 42 to 841 s each on 8 vCPUs (AMD EPYC).", "RPBE single point of a molecule in VASP, after a rough start in RPBE, 2 runs (2 to 5 atoms): 22 to 155 s each on 8 vCPUs (AMD EPYC).", "HSE06-D3(BJ) single point of a molecule in VASP, after a rough start in RPBE, 2 runs (2 to 5 atoms): 32 to 67 s each on 8 vCPUs (AMD EPYC).", "r²SCAN+rVV10 force constants by finite differences in VASP, 6 runs (165 to 170 atoms): 5,191 to 9,511 s each on 32 vCPUs (AMD EPYC, Intel Xeon).", "r²SCAN+rVV10 force constants by finite differences in VASP, 2 runs (2 to 5 atoms): 300 to 1,065 s each on 8 vCPUs (AMD EPYC, Intel Xeon)."]}